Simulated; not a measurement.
{"formula": "Sr3FeTiO7", "space_group": "I4mm", "property": "band gap", "method": {"name": "HSE06, without phonons or spin–orbit coupling", "program": "dft", "known_error": "In our tests HSE06 and r²SCAN disagreed on which magnets are half-metals, as on Co₂MnSi and Co₂FeSi, and we have no test of one spin's gap against measurement."}, "notes": ["HSE06 exaggerates a metal's splitting of the spins, and can make a half-metal of one that really has no such gap, or no moments.", "The calculation keeps the crystal's symmetry, so it could miss a gap that needs orbitals or charges to order, or atoms to pair.", "The remaining notes are on the crystal's structure and ground state.", "r²SCAN+U can choose the wrong magnetic order, or give one to a crystal that really has none."], "caution": "The crystal's structure or ground state is in some doubt; see the notes after the results.", "structure": {"cell": {"a": 3.891, "c": 20.156}, "sites": [["Sr", "2a", 0, 0, 0], ["Sr", "2a", 0, 0, 0.179], ["Sr", "2a", 0, 0, 0.3668], ["Fe", "2a", 0, 0, 0.5847], ["Ti", "2a", 0, 0, 0.7791], ["O", "2a", 0, 0, 0.4894], ["O", "2a", 0, 0, 0.68], ["O", "2a", 0, 0, 0.8756], ["O", "4b", 0, 0.5, 0.0857], ["O", "4b", 0, 0.5, 0.2777]], "relaxed_in": "r²SCAN+U (U = 2.5 eV on Fe and 1.4 eV on Ti)", "starting_structure": "a calculated one, made by putting other elements into a structure from the Materials Project or the Crystallography Open Database and relaxing it with the learned potential PET-OMat"}, "values": {"band_gap_eV": 0.0, "gap_of_one_spin_eV": 2.27, "sizes_of_the_largest_moments_within_atomic_spheres_μB": {"Fe": 3.52}}, "ground_state": {"method": "r²SCAN+U", "program": "dft", "energy_above_hull_meV_per_atom": 5, "band_gap_eV": 0.0, "magnetic_order": "ferromagnetic", "kind_of_order_is_decided_in_this_method": false}, "notes_on_the_results": {"notes": ["It is a half-metal in HSE06: the minority spin has a gap of 2.27 eV, with the Fermi level about 1.5 eV above the gap's lower edge.", "In r²SCAN+U it is a half-metal too.", "The remaining notes are on the crystal's structure and ground state.", "The magnetic order is undecided, since the lowest states are too close to rank with confidence.", "The Fe ions lie on a symmetry axis and, by a rough count from the net moment, may have their d level partly filled, and no run started from a Jahn–Teller distortion that alternates from ion to ion. So r²SCAN+U could have missed a gap that needs such a distortion, or an order of the orbitals or charges.", "The crystal comes out as a metal with its U, which suits insulators: a U favours moments, and an order of charges or orbitals that would open a gap can be missed."]}, "run_times": {"this_property": ["HSE06 single point with band energies, 2 runs (12 atoms, 147 k-points, bands at 4 k-points, spin-polarised): 3.7 to 6.3 min each on 16 vCPUs (Intel Xeon).", "PBEsol+U single point, 2 runs (12 atoms, 25 k-points, spin-polarised): 6 to 9 s each on 4 vCPUs (Intel Xeon Platinum 8488C).", "PBEsol+U search for the lowest filling of the orbitals (12 atoms, 25 k-points, spin-polarised, light settings): 23 s on 4 vCPUs (AMD EPYC 9R45).", "Together these used 2.7 vCPU-hours."]}}